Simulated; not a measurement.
{"formula": "SeI2Br6", "space_group": "C2/c", "property": "Bader charges", "method": {"name": "r²SCAN+rVV10, with Bader's analysis of the density", "program": "our DFT code", "known_error": "In our tests on over 100 crystals, our DFT code's and VASP's mean charges of an element differed by 0.01 e in the median, and by about 0.3 e at most, in perchlorates, where our DFT code's match a calculation with all the electrons."}, "notes": ["Sites are numbered by element in the order of the structure's list, and are given only where an element's atoms differ by 0.05 e or more.", "A Bader charge is not an oxidation state: in a salt it's usually smaller, and in an alloy it also counts how the atoms share the space.", "Our own script averages the atoms' charges, and gives any maximum of the density on a bond between two like atoms of a non-metal or metalloid to those atoms.", "The values leave out spin–orbit coupling.", "The remaining notes are on the crystal's structure and ground state.", "The gap of a halide in r²SCAN+rVV10 is typically 25 to 35% too narrow, by our tests."], "caution": "The crystal's structure or ground state is in some doubt; see the notes after the results.", "structure": {"cell": {"a": 14.019, "b": 12.574, "c": 8.207, "beta": 117.02}, "sites": [["Se", "4e", 0, 0.1989, 0.25], ["I", "8f", 0.1464, 0.4877, 0.2362], ["Br", "8f", 0.1105, 0.2141, 0.5959], ["Br", "8f", 0.1294, 0.0887, 0.2271], ["Br", "8f", 0.1474, 0.3584, 0.9806]], "relaxed_in": "r²SCAN+rVV10", "starting_structure": "a calculated one from the Alexandria database"}, "values": {"mean_charges_e": {"Se": 0.74, "I": 0.28, "Br": -0.22}, "charges_of_unlike_sites_e": {"Br1": -0.37, "Br2": -0.09, "Br3": -0.19}, "mean_basin_volumes_Å3": {"Se": 21.4, "I": 39.1, "Br": 36.0}}, "ground_state": {"method": "r²SCAN+rVV10", "program": "our DFT code", "energy_above_hull_meV_per_atom": 68, "magnetic_order": "none"}, "notes_on_the_results": {"notes": ["The basins leave out 2% of the cell, where the density is under 0.001 electrons per bohr³.", "The remaining notes are on the crystal's structure and ground state.", "The crystal's relaxation moved far from the starting structure."]}, "run_times": {"this_property": ["Our DFT code, r²SCAN+rVV10 single point with Bader charges (18 atoms, 75 k-points): 13 s on 16 vCPUs (AMD EPYC)."]}}